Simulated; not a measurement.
{"formula": "Nd2MgRuO6", "space_group": "P2_1/c", "property": "infrared spectrum", "method": {"name": "r²SCAN, from the harmonic vibrations at Γ and the Born charges, with those charges from Berry phases, and with the electronic permittivity in HSE06", "program": "our DFT code", "known_error": "In our tests of r²SCAN on 200 measured infrared and Raman lines of 41 crystals, half of the frequencies were within 1.6% and nine in ten within 7%, soft ones worst, but no intensity was compared with a measurement; none of those tests used our PAW files with 4f in the core or was on a magnet."}, "notes": ["In our tests HSE06's electronic permittivity was 5% below the measured one in MnO, and 7 to 25% below PBEsol+U's in four oxides.", "By symmetry, the optical modes are 12Ag + 12Bg, seen in Raman spectra alone; and 17Au + 16Bu, seen in infrared spectra alone.", "Only a few kinds of bond are examined in naming a mode's motion, so it may also stretch others.", "The lines are at their harmonic, transverse frequencies. Stability away from Γ wasn't calculated. Intensities are areas, averaged over directions and for a mole of the formula as it's written. A relative one has the largest as 100, and is null where symmetry forbids the line. Brackets give the direction of the field that is absorbed. Only the main shares of the kinetic energy are given.", "The remaining notes are on the crystal's structure and ground state.", "Nd is calculated as trivalent, with its 4f electrons held in the core, so their moment and levels are left out. Its PAW file is pslibrary's, regenerated with an added f projector that was set by agreement with VASP.", "r²SCAN can choose the wrong magnetic order, or give one to a crystal that really has none."], "caution": "Some of these results are doubtful; see the notes after them.", "values": {"infrared_active_lines": 33, "strongest_line_cm-1": 579, "its_intensity_km_per_mol": 1043, "total_intensity_km_per_mol": 8970, "highest_polar_longitudinal_frequency_cm-1": 712, "lines": [{"frequency_cm-1": 90, "symmetry": "Au (∥ b)", "relative_intensity": 0, "raman_active": false, "kinetic_energy": "Nd 87%"}, {"frequency_cm-1": 99, "symmetry": "Ag", "relative_intensity": null, "raman_active": true, "kinetic_energy": "Nd 92%"}, {"frequency_cm-1": 101, "symmetry": "Bg", "relative_intensity": null, "raman_active": true, "kinetic_energy": "Nd 96%"}, {"frequency_cm-1": 120, "symmetry": "Au (∥ b)", "relative_intensity": 2, "raman_active": false, "kinetic_energy": "Nd 82%"}, {"frequency_cm-1": 123, "symmetry": "Ag", "relative_intensity": null, "raman_active": true, "kinetic_energy": "Nd 93%"}, {"frequency_cm-1": 131, "symmetry": "Bu (⊥ b)", "relative_intensity": 0, "raman_active": false, "kinetic_energy": "Nd 80%"}, {"frequency_cm-1": 138, "symmetry": "Bg", "relative_intensity": null, "raman_active": true, "kinetic_energy": "Nd 90%"}, {"frequency_cm-1": 140, "symmetry": "Ag", "relative_intensity": null, "raman_active": true, "kinetic_energy": "Nd 97%"}, {"frequency_cm-1": 160, "symmetry": "Bg", "relative_intensity": null, "raman_active": true, "kinetic_energy": "Nd 99%"}, {"frequency_cm-1": 166, "symmetry": "Bu (⊥ b)", "relative_intensity": 44, "raman_active": false, "kinetic_energy": "Nd 38%, Ru 32%, O 29%"}, {"frequency_cm-1": 171, "symmetry": "Au (∥ b)", "relative_intensity": 2, "raman_active": false, "kinetic_energy": "Ru 47%, O 26%, Nd 18%"}, {"frequency_cm-1": 172, "symmetry": "Bu (⊥ b)", "relative_intensity": 38, "raman_active": false, "kinetic_energy": "Nd 41%, Ru 35%, O 20%"}, {"frequency_cm-1": 180, "symmetry": "Bu (⊥ b)", "relative_intensity": 2, "raman_active": false, "kinetic_energy": "Ru 50%, O 23%"}, {"frequency_cm-1": 186, "symmetry": "Au (∥ b)", "relative_intensity": 29, "raman_active": false, "kinetic_energy": "Nd 38%, Ru 37%, O 19%"}, {"frequency_cm-1": 199, "symmetry": "Au (∥ b)", "relative_intensity": 4, "raman_active": false, "kinetic_energy": "Ru 77%"}, {"frequency_cm-1": 231, "symmetry": "Bg", "relative_intensity": null, "raman_active": true, "kinetic_energy": "O 96%"}, {"frequency_cm-1": 242, "symmetry": "Ag", "relative_intensity": null, "raman_active": true, "kinetic_energy": "O 92%"}, {"frequency_cm-1": 260, "symmetry": "Bg", "relative_intensity": null, "raman_active": true, "kinetic_energy": "O 99%"}, {"frequency_cm-1": 273, "symmetry": "Ag", "relative_intensity": null, "raman_active": true, "kinetic_energy": "O 97%"}, {"frequency_cm-1": 296, "symmetry": "Ag", "relative_intensity": null, "raman_active": true, "kinetic_energy": "O 98%"}, {"frequency_cm-1": 300, "symmetry": "Au (∥ b)", "relative_intensity": 18, "raman_active": false, "kinetic_energy": "O 85%"}, {"frequency_cm-1": 307, "symmetry": "Au (∥ b)", "relative_intensity": 11, "raman_active": false, "kinetic_energy": "Mg 51%, O 48%"}, {"frequency_cm-1": 310, "symmetry": "Au (∥ b)", "relative_intensity": 2, "raman_active": false, "kinetic_energy": "O 77%"}, {"frequency_cm-1": 311, "symmetry": "Bu (⊥ b)", "relative_intensity": 8, "raman_active": false, "kinetic_energy": "Mg 48%, O 39%"}, {"frequency_cm-1": 312, "symmetry": "Bg", "relative_intensity": null, "raman_active": true, "kinetic_energy": "O 98%"}, {"frequency_cm-1": 320, "symmetry": "Bu (⊥ b)", "relative_intensity": 28, "raman_active": false, "kinetic_energy": "O 80%, Ru 18%"}, {"frequency_cm-1": 327, "symmetry": "Bg", "relative_intensity": null, "raman_active": true, "kinetic_energy": "O 96%"}, {"frequency_cm-1": 336, "symmetry": "Bu (⊥ b)", "relative_intensity": 45, "raman_active": false, "kinetic_energy": "O 77%, Ru 19%"}, {"frequency_cm-1": 342, "symmetry": "Au (∥ b)", "relative_intensity": 0, "raman_active": false, "kinetic_energy": "Mg 55%, O 29%"}, {"frequency_cm-1": 343, "symmetry": "Ag", "relative_intensity": null, "raman_active": true, "kinetic_energy": "O 98%"}, {"frequency_cm-1": 346, "symmetry": "Bu (⊥ b)", "relative_intensity": 31, "raman_active": false, "kinetic_energy": "Mg 60%, O 26%"}, {"frequency_cm-1": 353, "symmetry": "Bu (⊥ b)", "relative_intensity": 30, "raman_active": false, "kinetic_energy": "Mg 55%, O 39%"}, {"frequency_cm-1": 359, "symmetry": "Au (∥ b)", "relative_intensity": 6, "raman_active": false, "kinetic_energy": "O 47%, Mg 36%"}, {"frequency_cm-1": 374, "symmetry": "Au (∥ b)", "relative_intensity": 83, "raman_active": false, "kinetic_energy": "O 57%, Mg 24%, Ru 18%"}, {"frequency_cm-1": 388, "symmetry": "Au (∥ b)", "relative_intensity": 23, "raman_active": false, "kinetic_energy": "O 56%, Mg 39%"}, {"frequency_cm-1": 390, "symmetry": "Ag", "relative_intensity": null, "raman_active": true, "kinetic_energy": "O 97%", "motion": "stretches Ru–O"}, {"frequency_cm-1": 394, "symmetry": "Bu (⊥ b)", "relative_intensity": 35, "raman_active": false, "kinetic_energy": "O 60%, Mg 26%"}, {"frequency_cm-1": 410, "symmetry": "Bu (⊥ b)", "relative_intensity": 50, "raman_active": false, "kinetic_energy": "O 52%, Mg 41%", "motion": "stretches Mg–O"}, {"frequency_cm-1": 415, "symmetry": "Ag", "relative_intensity": null, "raman_active": true, "kinetic_energy": "O 100%"}, {"frequency_cm-1": 417, "symmetry": "Bu (⊥ b)", "relative_intensity": 91, "raman_active": false, "kinetic_energy": "O 50%, Mg 33%"}, {"frequency_cm-1": 429, "symmetry": "Au (∥ b)", "relative_intensity": 15, "raman_active": false, "kinetic_energy": "O 80%"}, {"frequency_cm-1": 433, "symmetry": "Bg", "relative_intensity": null, "raman_active": true, "kinetic_energy": "O 99%"}, {"frequency_cm-1": 434, "symmetry": "Ag", "relative_intensity": null, "raman_active": true, "kinetic_energy": "O 99%"}, {"frequency_cm-1": 460, "symmetry": "Bu (⊥ b)", "relative_intensity": 5, "raman_active": false, "kinetic_energy": "O 98%"}, {"frequency_cm-1": 465, "symmetry": "Bg", "relative_intensity": null, "raman_active": true, "kinetic_energy": "O 99%"}, {"frequency_cm-1": 482, "symmetry": "Au (∥ b)", "relative_intensity": 11, "raman_active": false, "kinetic_energy": "O 70%, Mg 28%", "motion": "stretches Mg–O"}, {"frequency_cm-1": 533, "symmetry": "Bg", "relative_intensity": null, "raman_active": true, "kinetic_energy": "O 99%", "motion": "stretches Ru–O"}, {"frequency_cm-1": 534, "symmetry": "Bu (⊥ b)", "relative_intensity": 5, "raman_active": false, "kinetic_energy": "O 88%", "motion": "stretches Ru–O"}, {"frequency_cm-1": 542, "symmetry": "Au (∥ b)", "relative_intensity": 63, "raman_active": false, "kinetic_energy": "O 90%", "motion": "stretches Ru–O"}, {"frequency_cm-1": 542, "symmetry": "Ag", "relative_intensity": null, "raman_active": true, "kinetic_energy": "O 100%", "motion": "stretches Ru–O"}, {"frequency_cm-1": 561, "symmetry": "Au (∥ b)", "relative_intensity": 12, "raman_active": false, "kinetic_energy": "O 87%", "motion": "stretches Ru–O"}, {"frequency_cm-1": 564, "symmetry": "Bu (⊥ b)", "relative_intensity": 64, "raman_active": false, "kinetic_energy": "O 89%", "motion": "stretches Ru–O"}, {"frequency_cm-1": 579, "symmetry": "Bu (⊥ b)", "relative_intensity": 100, "raman_active": false, "kinetic_energy": "O 89%", "motion": "stretches Ru–O and Mg–O"}, {"frequency_cm-1": 606, "symmetry": "Au (∥ b)", "relative_intensity": 2, "raman_active": false, "kinetic_energy": "O 86%", "motion": "stretches Ru–O"}, {"frequency_cm-1": 614, "symmetry": "Bg", "relative_intensity": null, "raman_active": true, "kinetic_energy": "O 99%", "motion": "stretches Ru–O and Mg–O"}, {"frequency_cm-1": 626, "symmetry": "Bg", "relative_intensity": null, "raman_active": true, "kinetic_energy": "O 100%", "motion": "stretches Ru–O"}, {"frequency_cm-1": 687, "symmetry": "Ag", "relative_intensity": null, "raman_active": true, "kinetic_energy": "O 100%", "motion": "stretches Ru–O and Mg–O"}]}, "structure": {"cell": {"a": 5.47, "b": 5.692, "c": 9.437, "beta": 124.7}, "sites": [["Nd", "4e", 0.267, 0.0626, 0.7509], ["Mg", "2a", 0, 0, 0], ["Ru", "2d", 0.5, 0, 0.5], ["O", "4e", 0.1612, 0.0222, 0.2547], ["O", "4e", 0.2488, 0.6984, 0.0451], ["O", "4e", 0.3524, 0.2057, 0.0512]], "relaxed_in": "r²SCAN", "starting_structure": "a calculated one from the Open Quantum Materials Database"}, "ground_state": {"method": "r²SCAN", "program": "our DFT code", "energy_above_hull_meV_per_atom": 0, "magnetic_order_without_4f_moments": "ferromagnetic", "kind_of_order_is_decided_in_this_method": false}, "notes_on_the_results": {"notes": ["The second strongest line, at 417 cm⁻¹, is 91% as strong as the strongest, so a small error could make them change places.", "The Born charges, as means over directions and each element's atoms, are 4.17 for Nd, 2.59 for Mg, 3.62 for Ru and −2.43 for O. A line's dipole needn't follow from the mean Born charges, since their principal values run from 2.88 to 4.14 for Ru and from −3.47 to −1.54 for O.", "The remaining notes are on the crystal's structure and ground state.", "The magnetic order is undecided, since the lowest states are too close to rank with confidence.", "Without a U, the gap in r²SCAN of a compound with moments on an open d shell can be several times too narrow.", "The ground state leaves out spin–orbit coupling, which is strong on Ru, and can change or remove the moments, and with them the order and any gap."]}, "run_times": {"this_property": ["Our DFT code, r²SCAN finite-difference Γ-point phonons with their ground state (20 atoms, 160 k-points, spin-polarised): 37 min on 16 vCPUs (Intel Xeon).", "Our DFT code, r²SCAN single point with Berry-phase polarisation, 31 runs (20 atoms, 245 k-points, spin-polarised): 34 s to 2.4 min each on 16 vCPUs, summing to 46 min.", "Our DFT code, HSE06 single point (20 atoms, 36 k-points, spin-polarised): 5.1 min on 16 vCPUs (Intel Xeon).", "Our DFT code, HSE06 DFPT permittivity and Born charges with their ground state (20 atoms, 36 k-points, spin-polarised): 41 min on 32 vCPUs (Intel Xeon).", "Together these used 45 vCPU-hours."]}}